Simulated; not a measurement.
{"formula": "PbTaS2", "space_group": "P6_3/mmc", "property": "plasma frequency and Fermi velocity", "method": {"name": "r²SCAN", "program": "The DFT code and BoltzTraP2 26.3.1", "known_error": "In our tests on 28 metals, its plasma frequencies missed the measured ones by 13% in the median and were mostly too high, most of all in the magnets Fe and FeSn, at 1.7 and 2.6 times the measured."}, "notes": ["BoltzTraP2 interpolated the bands from 735 irreducible k-points. The sums over the Fermi surface are at 300 K, without spin–orbit coupling. The plasma frequency is Drude's, unscreened. All electrons are taken to have one mean free path λ, which isn't calculated. Correlations that make electrons heavier are left out."], "structure": {"cell": {"a": 3.362, "c": 17.92}, "sites": [["Pb", "2a", 0, 0, 0], ["Ta", "2c", "1/3", "2/3", 0.25], ["S", "4e", 0, 0, 0.1642]], "relaxed_in": "r²SCAN", "starting_structure": "a calculated one from the Materials Project"}, "values": {"plasma_frequency_eV": 4.47, "rms_fermi_velocity_1e5_m_per_s": 7.44, "resistivity_times_mean_free_path_1e-16_ohm_m2": 22.1, "lowest_plasma_frequency_eV": 2.69, "highest_plasma_frequency_eV": 5.14, "resistivity_times_mean_free_path_along_best_axis_1e-16_ohm_m2": 17.4, "resistivity_times_mean_free_path_along_worst_axis_1e-16_ohm_m2": 48.0}, "ground_state": {"method": "r²SCAN", "program": "dft", "energy_above_hull_meV_per_atom": 0, "magnetic_order": "none"}, "notes_on_the_results": {"notes": ["The plasma frequency is 5.14 eV in the ab plane and 2.69 along c, with a root mean square of 4.47. On their own k-mesh, these sums have 0.30 states per eV and atom at the Fermi level.", "The resistivity times λ is 17.4 × 10⁻¹⁶ Ω m² in the ab plane and 48.0 along c, with a harmonic mean of 22.1."]}, "run_times": {"this_property": ["r²SCAN single point with band energies, 2 runs (8 atoms, 432 k-points): 12 s (bands at 48 k-points) and 15 s (bands at 126 k-points) on 4 vCPUs (AMD EPYC).", "r²SCAN single point with band energies, 5 runs (8 atoms, 432 k-points): from 8 s (bands at 320 k-points) to 13 s (bands at 735 k-points) on 16 vCPUs (AMD EPYC), summing to 51 s.", "BoltzTraP2, band interpolation and Boltzmann transport, 4 runs (8 atoms, 6 bands): from 12 s (126 irreducible k-points) to 22 s (735 irreducible k-points) on 4 vCPUs (AMD EPYC), summing to 64 s.", "Together these used 20 vCPU-minutes."]}}